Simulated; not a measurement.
{"formula": "Na2Ca2WO6", "space_group": "C2/m", "property": "effective masses", "method": {"name": "r²SCAN without spin–orbit coupling or phonons, as the bare bands' conductivity masses, averaged over each edge's carriers at 300 K", "program": "The DFT code and BoltzTraP2 26.3.1", "known_error": "We have no test on bands as narrow as its holes', whose masses depend strongly on the functional, and whose real carriers often hop as small polarons, while in our tests the electrons' masses of 12 semiconductors were 8% off HSE06's."}, "notes": ["A carrier's mass is the harmonic mean over directions.", "The distance to the next band is the least at one k-point, among the states within 0.1 eV of the edge.", "Spin–orbit coupling on its heavy atoms can change the masses markedly.", "Coordinates of k are in the reciprocal axes of the conventional cell.", "The remaining notes are on the crystal's structure and ground state.", "In a wide-gap oxide of Ti, V, Nb, Ta, Mo or W, the gap in r²SCAN is typically 0 to 15% below the measured edge of absorption, by our tests."], "values": {"electron_mass_mₑ": 2.9, "electron_masses_by_direction_mₑ": {"at 7° from the normal to the ab plane": 2.4, "along b": 2.6, "at 7° from a": 4.0}, "electron_density_of_states_mass_mₑ": 2.9, "effective_density_of_conduction_states_at_300_K_per_cm3": 1.3e+20, "conduction_bottom_at": "Γ", "distance_to_the_next_conduction_band_eV": 0.13, "hole_mass_mₑ": 5.6, "hole_masses_by_direction_mₑ": {"along b": 3.4, "normal to the bc plane": 5.1, "along c": 24}, "hole_density_of_states_mass_mₑ": 12, "effective_density_of_valence_states_at_300_K_per_cm3": 1e+21, "valence_top_at": "near k = (0.06, 1, −0.21)", "distance_to_the_next_valence_band_eV": 0.2}, "structure": {"cell": {"a": 5.794, "b": 9.674, "c": 5.767, "beta": 108}, "sites": [["Na", "4g", 0, 0.1609, 0], ["Ca", "4h", 0, 0.3376, 0.5], ["W", "2c", 0, 0, 0.5], ["O", "4i", 0.2122, 0, 0.3002], ["O", "8j", 0.1986, 0.1454, 0.6968]], "relaxed_in": "r²SCAN", "starting_structure": "a calculated one from the Alexandria database"}, "ground_state": {"method": "r²SCAN", "program": "dft", "energy_above_hull_meV_per_atom": 60, "magnetic_order": "none"}, "run_times": {"this_property": ["r²SCAN single point with band energies, 3 runs (11 atoms, 63 k-points): from 8 s (bands at 1 k-point) to 27 s (bands at 107 k-points) on 4 vCPUs (Intel Xeon), summing to 50 s.", "r²SCAN single point with band energies, 3 runs (11 atoms, 63 k-points): from 18 s (bands at 300 k-points) to 25 s (bands at 320 k-points) on 16 vCPUs (Intel Xeon), summing to 64 s.", "BoltzTraP2, band interpolation and Boltzmann transport (11 atoms, 7 bands, 431 irreducible k-points): 9 s on 4 vCPUs (Intel Xeon).", "Together these used 21 vCPU-minutes."]}}